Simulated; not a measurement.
{"formula": "Zr6AgC4", "space_group": "Cmcm", "property": "orbital make-up of the electronic states", "method": {"name": "r²SCAN, with Löwdin's projections of the states", "program": "our DFT code", "known_error": "In our tests on 61 crystals, our DFT code and VASP agreed within 0.05 eV on a centre and 1 point on a share nine times in ten, but another choice of orbitals often changes a share by 10 to 60% of itself, and typically moves a centre by 0.1 eV, or by 0.3 for an early metal's d and 0.7 for a metal's p."}, "notes": ["Our DFT code projects the states on free atoms' orbitals, made orthogonal by Löwdin's method, and our own script averages over energy, so counts and shares are approximate.", "A shell's centre is the mean energy of the middle 80% of its filled states, over all its element's atoms, and its marks are the means around their 10% and 90% points. Its count includes its share of the bonds, so a formally empty shell has one too.", "Energies are from the Fermi level, and states are counted down to −12 eV, or −17 for Zr 4d and C 2p. A shell may have gaps between its marks, so its centre is a mean and needn't be a level. Weight in a distant band can pull a mark far out, and the centre too.", "Densities of states are of both spins, and are converged to about 5%, except beside narrow peaks and in dips. Those at the Fermi level are averaged over about 0.1 eV, so beside a steep edge they take in its tail.", "The rest of the states lies in shells that aren't named, such as most elements' outer s, or in no orbital, as between the atoms. Most metals' empty p shells aren't projected on, so their neighbours' counts and shares take in part of that weight."], "structure": {"cell": {"a": 3.38, "b": 11.279, "c": 17.851}, "sites": [["Zr", "4a", 0, 0, 0], ["Zr", "4c", 0, 0.1464, 0.25], ["Zr", "8f", 0, 0.2754, 0.5769], ["Zr", "8f", 0, 0.463, 0.1483], ["Ag", "4c", 0, 0.839, 0.25], ["C", "8f", 0, 0.0892, 0.1217], ["C", "8f", 0, 0.3609, 0.0392]], "relaxed_in": "r²SCAN", "starting_structure": "a calculated one from the Alexandria database"}, "values": {"filled_shells": {"Zr 4d": {"electrons_per_atom": 2.9, "centre_eV": null, "lower_mark_eV": null, "upper_mark_eV": -0.5}, "Ag 4d": {"electrons_per_atom": 9.6, "centre_eV": -5.66, "lower_mark_eV": -6.0, "upper_mark_eV": -5.1}, "C 2p": {"electrons_per_atom": 3.3, "centre_eV": -2.81, "lower_mark_eV": -4.3, "upper_mark_eV": -1.7}}, "states_at_the_fermi_level_per_eV_per_atom": 0.38, "mean_states_per_eV_per_atom_in_ranges_from_the_fermi_level": {"−1.5 to 0 eV": 0.44, "−0.3 to 0 eV": 0.39, "0 to 0.3 eV": 0.39, "0 to 1.5 eV": 0.37}, "shares_at_the_fermi_level_percent": {"Zr 4d": 75, "C 2p": 9, "Ag 4d": 2, "the rest": 14}, "states_at_the_fermi_level_per_eV_per_atom_of_its_element": {"Zr 4d": 0.52, "Ag 4d": 0.098, "C 2p": 0.094}}, "ground_state": {"method": "r²SCAN", "program": "our DFT code", "energy_above_hull_meV_per_atom": 32, "magnetic_order": "none"}, "notes_on_the_results": {"notes": ["Part of Zr 4d lies far down, among the s bands, which pull its lower mark down to −7.6 eV, and can pull its centre too, which comes out at −2.53 eV, so neither is given as a value.", "Within 1.5 eV of the Fermi level the density of states, per eV and atom and averaged over about 0.1 eV, is highest (0.71) at −0.65 eV. It stays above half of that from −1.18 to +0.33 eV. Within 1.5 eV of the Fermi level it is lowest (0.13) at the lower end of that range."]}, "run_times": {"this_property": ["Our DFT code, r²SCAN single point with density of states (22 atoms, 363 k-points, 1,600-point k-mesh for the density of states): 3.3 min on 16 vCPUs (Intel Xeon)."]}}